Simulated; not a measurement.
{"formula": "Sr6RhIr", "space_group": "Amm2", "property": "Mössbauer parameters", "of": {"nucleus": "193Ir"}, "method": {"name": "r²SCAN+rVV10", "program": "dft", "known_error": "These runs use's own PAW data, which differ from the ground state's."}, "notes": ["Spin–orbit coupling is left out, which can move the gradients at and beside Ir. In our tests it moved some heavy elements' by next to nothing, and Bi's in Bi₂Se₃ by over half."], "structure": {"cell": {"a": 9.902, "b": 4.255, "c": 13.741}, "sites": [["Sr", "2a", 0, 0, 0], ["Sr", "2b", 0.5, 0, 0.1767], ["Sr", "4c", 0.1805, 0, 0.7409], ["Sr", "4c", 0.3241, 0, 0.4346], ["Rh", "2a", 0, 0, 0.3461], ["Ir", "2b", 0.5, 0, 0.8294]], "relaxed_in": "r²SCAN+rVV10", "starting_structure": "a calculated one from the Open Quantum Materials Database"}, "values": {"sites": {"Ir": {"isomer_shift_mm_per_s": 2.18, "quadrupole_splitting_mm_per_s": -0.82, "Vzz_1e21_V_per_m2": -5.11, "asymmetry": 0.48, "Vzz_axis": "along a"}}}, "ground_state": {"method": "r²SCAN+rVV10", "program": "dft", "energy_above_hull_meV_per_atom": 31, "magnetic_order": null}, "notes_on_the_results": {"notes": ["The parameters are for atoms at rest. Velocities are for the γ ray of 73 keV. The splitting has the sign of eQVzz, for the ground level's tabulated quadrupole moment Q of +751 mb (Stone, IAEA, INDC(NDS)-0833, 2021).", "By Löwdin's projections in the DFT code, Ir's d orbitals hold 8.36 electrons, and dxy + dx²−y² − (dxz + dyz)/2 − dz² is +0.02, with z along the axis of Vzz. These counts move charge from anions to cations, so they compare only between sites with like neighbours, and to about 0.03 electron. A positive imbalance makes Vzz more positive, but uneven p orbitals, which aren't counted, often outweigh it.", "The isomer shift is against Ir metal, from the density at the nucleus by a straight line that is fitted to the measured shifts of 7 sites. So few sites make the known error itself unsure, and five of them are complex ions, which we calculated in salts of our own choice."]}, "run_times": {"this_property": ["r²SCAN+rVV10 single point with electric field gradients (8 atoms, 1,500 k-points): 5.9 min on 4 vCPUs (Intel Xeon).", "r²SCAN+rVV10 single point with electric field gradients on a coarser k-mesh as a check (8 atoms, 750 k-points): 4.0 min on 4 vCPUs (Intel Xeon).", "r²SCAN+rVV10 single point (8 atoms, 324 k-points): 23 s on 16 vCPUs (AMD EPYC).", "Together these used 46 vCPU-minutes."]}}